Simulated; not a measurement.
{"formula": "RbAgBiCl6", "space_group": "C2", "property": "orbital make-up of the electronic states", "method": {"name": "r²SCAN+rVV10, with Löwdin's projections of the states", "program": "our DFT code", "known_error": "In our tests on 61 crystals, our DFT code and VASP agreed within 0.05 eV on a centre and 1 point on a share nine times in ten, but another choice of orbitals often changes a share by 10 to 60% of itself, and typically moves a centre by 0.1 eV, or by 0.3 for an early metal's d and 0.7 for a metal's p."}, "notes": ["Our DFT code projects the states on free atoms' orbitals, made orthogonal by Löwdin's method, and our own script averages over energy, so counts and shares are approximate.", "A shell's centre is the mean energy of the middle 80% of its filled states, over all its element's atoms, and its marks are the means around their 10% and 90% points. Its count includes its share of the bonds, so a formally empty shell has one too.", "Energies are from the valence-band top, and states are counted down to −12 eV, or −17 for Rb 4p, Bi 6s, Bi 6p and Cl 3p. A shell may have gaps between its marks, so its centre is a mean and needn't be a level. Weight in a distant band can pull a mark far out, and the centre too.", "The shares of the highest filled and the lowest empty state are means over any states that are degenerate with them. Those within 0.3 eV can differ, since a flatter band nearby can outweigh that state.", "The rest of the states lies in shells that aren't named, such as most elements' outer s, or in no orbital, as between the atoms. Most metals' empty p shells aren't projected on, so their neighbours' counts and shares take in part of that weight.", "These states are calculated without spin–orbit coupling, which would split Bi 6p and Rb 4p.", "The remaining notes are on the crystal's structure and ground state.", "Without a U, the gap in r²SCAN+rVV10 of a compound with moments on an open d shell can be several times too narrow.", "r²SCAN+rVV10 can choose the wrong magnetic order, or give one to a crystal that really has none."], "caution": "The crystal's structure or ground state is in some doubt; see the notes after the results.", "structure": {"cell": {"a": 7.15, "b": 11.685, "c": 6.902, "beta": 93.79}, "sites": [["Rb", "2a", 0, 0, 0], ["Ag", "2b", 0, 0.3215, 0.5], ["Bi", "2b", 0, 0.6617, 0.5], ["Cl", "4c", 0.1187, 0.4707, 0.7277], ["Cl", "4c", 0.1781, 0.7988, 0.7471], ["Cl", "4c", 0.1781, 0.1742, 0.696]], "relaxed_in": "r²SCAN+rVV10", "starting_structure": "a calculated one from the Alexandria database"}, "values": {"filled_shells": {"Rb 4p": {"electrons_per_atom": 6.0, "centre_eV": -8.93, "lower_mark_eV": -9.0, "upper_mark_eV": -8.9}, "Ag 4d": {"electrons_per_atom": 9.5, "centre_eV": -3.05, "lower_mark_eV": -4.3, "upper_mark_eV": -0.9}, "Bi 6s": {"electrons_per_atom": 2.0, "centre_eV": -8.9, "lower_mark_eV": -13.0, "upper_mark_eV": -1.4}, "Bi 6p": {"electrons_per_atom": 1.8, "centre_eV": null, "lower_mark_eV": null, "upper_mark_eV": -2.4}, "Cl 3p": {"electrons_per_atom": 5.5, "centre_eV": -1.88, "lower_mark_eV": -3.8, "upper_mark_eV": -0.6}}, "shares_within_0.3_eV_of_the_valence_band_top_percent": {"Cl 3p": 75, "Ag 4d": 16, "Bi 6s": 7, "the rest": 2}, "shares_within_0.3_eV_of_the_conduction_band_bottom_percent": {"Cl 3p": 60, "Ag 4d": 37, "Bi 6p": 1, "the rest": 3}, "shares_of_the_highest_filled_state_percent": {"Cl 3p": 71, "Ag 4d": 25, "Bi 6s": 2, "the rest": 1}, "shares_of_the_lowest_empty_state_percent": {"Cl 3p": 59, "Ag 4d": 37, "Bi 6p": 1, "the rest": 3}}, "ground_state": {"method": "r²SCAN+rVV10", "program": "our DFT code", "energy_above_hull_meV_per_atom": 66, "magnetic_order": "antiferromagnetic", "kind_of_order_is_decided_in_this_method": false}, "notes_on_the_results": {"notes": ["Part of Bi 6p lies far down, among the s bands, which pull its lower mark down to −14.2 eV, and can pull its centre too, which comes out at −4.65 eV, so neither is given as a value.", "The highest energy at which Rb 4p holds most of the states is −8.80 eV, and the next band begins 3.90 eV above that.", "The remaining notes are on the crystal's structure and ground state.", "The magnetic order is undecided, since the lowest states are too close to rank with confidence.", "The gap depends on the order: in r²SCAN+rVV10 and on the same k-points, another state, with a net moment of 1.0 μB per formula unit, has a gap that is 0.11 eV narrower."]}, "run_times": {"this_property": ["Our DFT code, r²SCAN+rVV10 single point with density of states (18 atoms, 80 k-points, 441-point k-mesh for the density of states, spin-polarised): 4.3 min on 16 vCPUs (Intel Xeon)."]}}